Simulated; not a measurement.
{"formula": "FeSb2F8", "space_group": "P-1", "property": "shifts of the vibrations at Γ with pressure", "method": {"name": "harmonic modes at Γ, from force constants by displacements in r²SCAN+U+rVV10, in cells with 2% less and more volume, with the shape and atoms relaxed, in the same magnetic order", "program": "The DFT code, with our own scripts for the modes and their slopes", "known_error": "We haven't tested a magnet's slopes against measurement, but in 14 insulators without moments, half of 62 measured slopes, all under 10 cm⁻¹ per GPa, were met within 0.4."}, "notes": ["A Grüneisen parameter is −d ln ν/d ln V, and a slope is that times the frequency over the bulk modulus, both at zero pressure and 0 K.", "In our tests, two codes' Grüneisen parameters differed by up to 0.15 for lines above 170 cm⁻¹, and mostly by up to 0.4 for those from 90 to 150, and none under 90 was compared. For a line near 90 cm⁻¹ that pressure softens fast, they were −5.9 and −4.4.", "Polar modes are taken at their transverse frequencies.", "The cell's angles change too, so the axes' changes needn't add up to the volume's.", "The values leave out spin–orbit coupling.", "The remaining notes are on the crystal's structure and ground state.", "In our tests on five chlorides and bromides, the gap in r²SCAN with a U was up to 1.5 eV too narrow. We have tested no fluoride, whose gap may be several eV too narrow.", "r²SCAN+U+rVV10 can choose the wrong magnetic order, or give one to a crystal that really has none.", "With a U, an order of the d orbitals can distort a crystal far more than it really does."], "caution": "Some of these results are doubtful; see the notes after them.", "values": {"highest_mode_slope_cm-1_per_GPa": 4.9, "highest_mode_gruneisen_parameter": 0.28, "least_gruneisen_parameter_of_modes_from_50_cm-1": null, "modes": [{"frequency_cm-1": 74, "symmetry": "Ag", "allowed_in": "Raman", "gruneisen_parameter": null, "slope_cm-1_per_GPa": null, "kinetic_energy_and_motion": "F 95%"}, {"frequency_cm-1": 98, "symmetry": "Au", "allowed_in": "infrared", "gruneisen_parameter": -0.4, "slope_cm-1_per_GPa": -1.1, "kinetic_energy_and_motion": "F 89%"}, {"frequency_cm-1": 102, "symmetry": "Ag", "allowed_in": "Raman", "gruneisen_parameter": 0.1, "slope_cm-1_per_GPa": 0.4, "kinetic_energy_and_motion": "Sb 56%, F 44%"}, {"frequency_cm-1": 106, "symmetry": "Au", "allowed_in": "infrared", "gruneisen_parameter": -0.3, "slope_cm-1_per_GPa": -0.9, "kinetic_energy_and_motion": "F 84%"}, {"frequency_cm-1": 111, "symmetry": "Ag", "allowed_in": "Raman", "gruneisen_parameter": 0.7, "slope_cm-1_per_GPa": 2.3, "kinetic_energy_and_motion": "F 50%, Sb 50%"}, {"frequency_cm-1": 122, "symmetry": "Au", "allowed_in": "infrared", "gruneisen_parameter": 0.7, "slope_cm-1_per_GPa": 2.5, "kinetic_energy_and_motion": "F 56%, Sb 24%, Fe 21%"}, {"frequency_cm-1": 122, "symmetry": "Ag", "allowed_in": "Raman", "gruneisen_parameter": 1.6, "slope_cm-1_per_GPa": 6.3, "kinetic_energy_and_motion": "F 70%, Sb 30%"}, {"frequency_cm-1": 124, "symmetry": "Ag", "allowed_in": "Raman", "gruneisen_parameter": 1.2, "slope_cm-1_per_GPa": 4.7, "kinetic_energy_and_motion": "Sb 54%, F 46%"}, {"frequency_cm-1": 141, "symmetry": "Au", "allowed_in": "infrared", "gruneisen_parameter": 0.9, "slope_cm-1_per_GPa": 4.0, "kinetic_energy_and_motion": "F 61%, Fe 24%"}, {"frequency_cm-1": 168, "symmetry": "Ag", "allowed_in": "Raman", "gruneisen_parameter": 1.4, "slope_cm-1_per_GPa": 7.5, "kinetic_energy_and_motion": "F 81%, Sb 19%"}, {"frequency_cm-1": 189, "symmetry": "Au", "allowed_in": "infrared", "gruneisen_parameter": 0.62, "slope_cm-1_per_GPa": 3.8, "kinetic_energy_and_motion": "F 71%, Fe 25%"}, {"frequency_cm-1": 194, "symmetry": "Au", "allowed_in": "infrared", "gruneisen_parameter": 0.43, "slope_cm-1_per_GPa": 2.7, "kinetic_energy_and_motion": "F 80%, Fe 16%"}, {"frequency_cm-1": 213, "symmetry": "Ag", "allowed_in": "Raman", "gruneisen_parameter": 0.4, "slope_cm-1_per_GPa": 2.7, "kinetic_energy_and_motion": "F 97%"}, {"frequency_cm-1": 229, "symmetry": "Au", "allowed_in": "infrared", "gruneisen_parameter": -0.04, "slope_cm-1_per_GPa": -0.3, "kinetic_energy_and_motion": "Fe 38%, F 36%, Sb 26%"}, {"frequency_cm-1": 232, "symmetry": "Ag", "allowed_in": "Raman", "gruneisen_parameter": 0.29, "slope_cm-1_per_GPa": 2.1, "kinetic_energy_and_motion": "F 85%"}, {"frequency_cm-1": 239, "symmetry": "Au", "allowed_in": "infrared", "gruneisen_parameter": 1.12, "slope_cm-1_per_GPa": 8.7, "kinetic_energy_and_motion": "Fe 40%, F 37%, Sb 23%"}, {"frequency_cm-1": 248, "symmetry": "Ag", "allowed_in": "Raman", "gruneisen_parameter": 1.72, "slope_cm-1_per_GPa": 13.7, "kinetic_energy_and_motion": "F 80%, Sb 20%"}, {"frequency_cm-1": 258, "symmetry": "Ag", "allowed_in": "Raman", "gruneisen_parameter": 0.59, "slope_cm-1_per_GPa": 4.9, "kinetic_energy_and_motion": "F 90%"}, {"frequency_cm-1": 268, "symmetry": "Au", "allowed_in": "infrared", "gruneisen_parameter": 0.31, "slope_cm-1_per_GPa": 2.7, "kinetic_energy_and_motion": "F 89%"}, {"frequency_cm-1": 272, "symmetry": "Au", "allowed_in": "infrared", "gruneisen_parameter": 1.34, "slope_cm-1_per_GPa": 11.7, "kinetic_energy_and_motion": "F 59%, Fe 38%; stretches Fe–F"}, {"frequency_cm-1": 283, "symmetry": "Au", "allowed_in": "infrared", "gruneisen_parameter": 1.14, "slope_cm-1_per_GPa": 10.4, "kinetic_energy_and_motion": "F 92%"}, {"frequency_cm-1": 304, "symmetry": "Ag", "allowed_in": "Raman", "gruneisen_parameter": 0.5, "slope_cm-1_per_GPa": 4.9, "kinetic_energy_and_motion": "F 85%; stretches Sb–F"}, {"frequency_cm-1": 342, "symmetry": "Ag", "allowed_in": "Raman", "gruneisen_parameter": 0.71, "slope_cm-1_per_GPa": 7.9, "kinetic_energy_and_motion": "F 100%"}, {"frequency_cm-1": 348, "symmetry": "Au", "allowed_in": "infrared", "gruneisen_parameter": 0.38, "slope_cm-1_per_GPa": 4.2, "kinetic_energy_and_motion": "F 73%, Fe 26%; stretches Fe–F"}, {"frequency_cm-1": 427, "symmetry": "Au", "allowed_in": "infrared", "gruneisen_parameter": 0.04, "slope_cm-1_per_GPa": 0.5, "kinetic_energy_and_motion": "F 92%; stretches Sb–F"}, {"frequency_cm-1": 432, "symmetry": "Ag", "allowed_in": "Raman", "gruneisen_parameter": 0.28, "slope_cm-1_per_GPa": 3.9, "kinetic_energy_and_motion": "F 96%; stretches Sb–F and Fe–F"}, {"frequency_cm-1": 457, "symmetry": "Au", "allowed_in": "infrared", "gruneisen_parameter": 0.23, "slope_cm-1_per_GPa": 3.4, "kinetic_energy_and_motion": "F 92%; stretches Sb–F and Fe–F"}, {"frequency_cm-1": 470, "symmetry": "Ag", "allowed_in": "Raman", "gruneisen_parameter": -0.09, "slope_cm-1_per_GPa": -1.4, "kinetic_energy_and_motion": "F 90%; stretches Sb–F"}, {"frequency_cm-1": 529, "symmetry": "Au", "allowed_in": "infrared", "gruneisen_parameter": 0.08, "slope_cm-1_per_GPa": 1.4, "kinetic_energy_and_motion": "F 88%; stretches Sb–F"}, {"frequency_cm-1": 549, "symmetry": "Ag", "allowed_in": "Raman", "gruneisen_parameter": 0.28, "slope_cm-1_per_GPa": 4.9, "kinetic_energy_and_motion": "F 92%; stretches Sb–F"}], "bulk_modulus_GPa": 31, "percent_change_of_axes_for_1_percent_of_volume": {"a": 0.41, "b": 0.98, "c": -0.3}}, "structure": {"cell": {"a": 5.102, "b": 5.735, "c": 5.905, "alpha": 73.57, "beta": 74.88, "gamma": 77.75}, "sites": [["Fe", "1a", 0, 0, 0], ["Sb", "2i", 0.314, 0.34, 0.3344], ["F", "2i", 0.0926, 0.6309, 0.5861], ["F", "2i", 0.2233, 0.6396, 0.0537], ["F", "2i", 0.2405, 0.0575, 0.6688], ["F", "2i", 0.2762, 0.1209, 0.1432]], "relaxed_in": "r²SCAN+U+rVV10 (U = 2.5 eV on Fe)", "starting_structure": "a calculated one from the Alexandria database"}, "ground_state": {"method": "r²SCAN+U+rVV10", "program": "dft", "energy_above_hull_meV_per_atom": 24, "magnetic_order": "antiferromagnetic"}, "notes_on_the_results": {"notes": ["The line at 74 cm⁻¹ moves too unevenly on the two sides to have a single slope. Squeezing and stretching give Grüneisen parameters of 7.72 and 2.94. Any other figure for such a line is the mean of the two sides', and counts as no value.", "In its harmonic spectrum, by frozen waves, a mode at Γ or on the zone's boundary is too soft, beside the calculation's noise, to be sure of its frequency or that it's real.", "The remaining notes are on the crystal's structure and ground state.", "The crystal's relaxation began in space group C2/m with 11 atoms in the primitive cell, and didn't keep that symmetry."]}, "run_times": {"this_property": ["r²SCAN+U+rVV10 relaxation in a fixed cell, 11 runs (22 atoms, 144 k-points, spin-polarised): from 44 s (1 step) to 2.9 min (7 steps) on 16 vCPUs (AMD EPYC), summing to 21 min.", "r²SCAN+U+rVV10 finite-difference Γ-point phonons with their ground state, 3 runs (22 atoms, 32 k-points, spin-polarised): 14 to 31 min each on 16 vCPUs, summing to 64 min.", "Together these used 23 vCPU-hours."]}}